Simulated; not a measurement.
{"formula": "Li3Cd2Cl7", "space_group": "Cmc2_1", "property": "electric field gradients and quadrupole couplings", "method": {"name": "r²SCAN", "program": "dft", "known_error": "In our tests on 74 crystals, 83 quadrupole couplings of various elements lay typically 10% from the measured ones, and within 25% four times in five, though small ones can be far off."}, "notes": ["The gradients are for atoms at rest. Vzz is the tensor's principal value of largest size. A coupling is the size of eQVzz/h, for the isotope's tabulated quadrupole moment Q (Stone, IAEA, INDC(NDS)-0833, 2021). A site's number counts its element's sites in the structure's order.", "The remaining notes are on the crystal's structure and ground state.", "The gap of a halide in r²SCAN is typically 25 to 35% too narrow, by our tests."], "caution": "Some of these results are doubtful; see the notes after them.", "values": {"sites": {"Li1": {"Vzz_1e21_V_per_m2": -0.066, "asymmetry": 0.3, "isotope": "7Li", "quadrupole_coupling_size_MHz": 0.064, "highest_NQR_line_MHz": 0.032}, "Li2": {"Vzz_1e21_V_per_m2": -0.054, "asymmetry": 0.34, "isotope": "7Li", "quadrupole_coupling_size_MHz": 0.052, "highest_NQR_line_MHz": 0.027}, "Cd": {"Vzz_1e21_V_per_m2": -3.76, "asymmetry": 0.89}, "Cl1": {"Vzz_1e21_V_per_m2": 6.17, "asymmetry": 0.23, "Vzz_axis": "along a", "isotope": "35Cl", "quadrupole_coupling_size_MHz": 12.2, "highest_NQR_line_MHz": 6.14}, "Cl2": {"Vzz_1e21_V_per_m2": 9.03, "asymmetry": 0.97, "Vzz_axis": "at 88° to its shortest bond (to Li)", "isotope": "35Cl", "quadrupole_coupling_size_MHz": 17.8, "highest_NQR_line_MHz": 10.2}, "Cl3": {"Vzz_1e21_V_per_m2": 8.68, "asymmetry": 0.98, "isotope": "35Cl", "quadrupole_coupling_size_MHz": 17.2, "highest_NQR_line_MHz": 9.85}, "Cl4": {"Vzz_1e21_V_per_m2": 4.11, "asymmetry": 0.57, "Vzz_axis": "towards a neighbouring Cd", "isotope": "35Cl", "quadrupole_coupling_size_MHz": 8.12, "highest_NQR_line_MHz": 4.28}}}, "structure": {"cell": {"a": 23.363, "b": 6.636, "c": 6.695}, "sites": [["Li", "4a", 0, 0.2272, 0], ["Li", "8b", 0.2044, 0.2834, 0.0783], ["Cd", "8b", 0.1058, 0.2502, 0.5275], ["Cl", "4a", 0, 0.1156, 0.6301], ["Cl", "8b", 0.0742, 0.4028, 0.1886], ["Cl", "8b", 0.1411, 0.0872, 0.8534], ["Cl", "8b", 0.21, 0.3807, 0.4412]], "relaxed_in": "r²SCAN", "starting_structure": "a calculated one from the Alexandria database"}, "ground_state": {"method": "r²SCAN", "program": "dft", "energy_above_hull_meV_per_atom": 39, "magnetic_order": "none"}, "notes_on_the_results": {"notes": ["By Löwdin's projections, Cl1's p orbital along the axis of Vzz holds 1.86 electrons, and the two across it 1.93 each on average; Cl2's p orbital along the axis of Vzz holds 1.84 electrons, and the two across it 1.94 each on average; Cl3's p orbital along the axis of Vzz holds 1.83 electrons, and the two across it 1.94 each on average. These counts move charge from anions to cations, so they compare only between sites with like neighbours, and to about 0.03 electron. In our tests an imbalance of under 0.2 electron followed the gradient poorly.", "Where the asymmetry is near 1, Vzz's sign and axis say little."]}, "run_times": {"this_property": ["r²SCAN single point with electric field gradients (24 atoms, 72 k-points): 6 s on 16 vCPUs (AMD EPYC).", "r²SCAN single point (24 atoms, 72 k-points): 12 s on 16 vCPUs (AMD EPYC).", "Together these used 4.8 vCPU-minutes."]}}